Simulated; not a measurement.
{"formula": "Y12Pd6In", "space_group": "Im-3", "property": "orbital make-up of the electronic states", "method": {"name": "r²SCAN, with Löwdin's projections of the states", "program": "our DFT code", "known_error": "In our tests on 61 crystals, our DFT code and VASP agreed within 0.05 eV on a centre and 1 point on a share nine times in ten, but another choice of orbitals often changes a share by 10 to 60% of itself, and typically moves a centre by 0.1 eV, or by 0.3 for an early metal's d and 0.7 for a metal's p."}, "notes": ["Our DFT code projects the states on free atoms' orbitals, made orthogonal by Löwdin's method, and our own script averages over energy, so counts and shares are approximate.", "A shell's centre is the mean energy of the middle 80% of its filled states, over all its element's atoms, and its marks are the means around their 10% and 90% points. Its count includes its share of the bonds, so a formally empty shell has one too.", "Energies are from the Fermi level, and states are counted down to −12 eV, or −17 for Y 4d, In 5s and In 5p. A shell may have gaps between its marks, so its centre is a mean and needn't be a level. Weight in a distant band can pull a mark far out, and the centre too.", "Densities of states are of both spins, and are converged to about 5%, except beside narrow peaks and in dips. Those at the Fermi level are averaged over about 0.1 eV, so beside a steep edge they take in its tail.", "The rest of the states lies in shells that aren't named, such as most elements' outer s, or in no orbital, as between the atoms. Most metals' empty p shells aren't projected on, so their neighbours' counts and shares take in part of that weight.", "The d shell of Y is wide enough to take in part of the neighbours' states, so its weight in the filled states and at the Fermi level can be too high.", "These states are calculated without spin–orbit coupling, which would split In 5p."], "structure": {"cell": {"a": 9.973}, "sites": [["Y", "24g", 0, 0.1828, 0.2986], ["Pd", "12e", 0.1365, 0, 0.5], ["In", "2a", 0, 0, 0]], "relaxed_in": "r²SCAN", "starting_structure": "a calculated one from the Alexandria database"}, "values": {"filled_shells": {"Y 4d": {"electrons_per_atom": 1.9, "centre_eV": -1.5, "lower_mark_eV": -4.0, "upper_mark_eV": -0.1}, "Pd 4d": {"electrons_per_atom": 9.3, "centre_eV": -3.56, "lower_mark_eV": -4.3, "upper_mark_eV": -2.7}, "In 5s": {"electrons_per_atom": 1.2, "centre_eV": -5.52, "lower_mark_eV": -6.0, "upper_mark_eV": -3.4}, "In 5p": {"electrons_per_atom": 2.8, "centre_eV": -1.49, "lower_mark_eV": -3.2, "upper_mark_eV": -0.5}}, "states_at_the_fermi_level_per_eV_per_atom": 0.81, "mean_states_per_eV_per_atom_in_ranges_from_the_fermi_level": {"−1.5 to 0 eV": 0.72, "−0.3 to 0 eV": 1.13, "0 to 0.3 eV": 0.57, "0 to 1.5 eV": 0.94}, "shares_at_the_fermi_level_percent": {"Y 4d": 77, "Pd 4d": 3, "In 5p": 1, "the rest": 19}, "states_at_the_fermi_level_per_eV_per_atom_of_its_element": {"Y 4d": 0.99, "Pd 4d": 0.069, "In 5s": 0.003, "In 5p": 0.22}}, "ground_state": {"method": "r²SCAN", "program": "our DFT code", "energy_above_hull_meV_per_atom": 16, "magnetic_order": "none"}, "notes_on_the_results": {"notes": ["Within 1.5 eV of the Fermi level the density of states, per eV and atom and averaged over about 0.1 eV, is highest (1.72) at +1.05 eV. Within 1.5 eV of the Fermi level it is lowest (0.31) at +0.45 eV."]}, "run_times": {"this_property": ["Our DFT code, r²SCAN single point with density of states (19 atoms, 5×5×5 k-mesh, 10×10×10 k-mesh for the density of states): 36 s on 16 vCPUs (AMD EPYC)."]}}